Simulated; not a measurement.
{"formula": "Cs2NaC6N9", "space_group": "P6_3/m", "property": "surface energy and band edges", "of": {"face": "(1 1 -2 0)", "termination": "N, with N at 0.25 Å, 4 C (out of C4N4) at 0.43 Å, 4 N (out of C4N4) at 0.64 Å and N at 1.48 Å beneath it as cut"}, "method": {"name": "r²SCAN on a slab, with HSE06 for the band edges that are marked so", "program": "dft", "known_error": "In our tests on ten faces, ionisation energies were on average 0.4 eV off in HSE06 and 0.8 in r²SCAN, and up to 1.1 and 1.7 too low (MgO), and seven faces' affinities 0.3 and 0.4 eV off on average, and up to 0.9 and 1.2; the surface energy is untested."}, "notes": ["The band edges are the crystal's own, and leave out the face's states in the gap.", "The cut isn't flat, but goes round some atoms.", "The cut breaks 17.9 Cs–N (3.25 to 3.78 Å), 6.7 Cs–C (3.64 Å) and 2.2 Na–N (2.47 Å) bonds per nm², for the two new faces together.", "The slab is bare and stoichiometric. A learned potential (PET-OMat) chose its cut and starting positions, from which r²SCAN relaxed it, with its middle held. A reconstruction may have been missed.", "The remaining notes are on the crystal's structure and ground state.", "The gap in r²SCAN is typically 20 to 30% too narrow, by our tests."], "values": {"surface_energy_J_per_m2": 0.16, "ionisation_energy_eV": 6.74, "electron_affinity_eV": 1.81, "ionisation_energy_hse06_eV": 7.3, "electron_affinity_hse06_eV": 1.56, "gap_at_face_eV": 4.27, "filled_surface_states_above_valence_top_eV": 0.66, "tensile_surface_stress_averaged_over_directions_N_per_m": -0.1, "outer_atoms_move_out_from_slab_middle_A": {"N": 0.35}}, "structure": {"cell": {"a": 7.01, "c": 14.721}, "sites": [["Cs", "4f", "1/3", "2/3", 0.0716], ["Na", "2b", 0, 0, 0], ["C", "12i", 0.1442, 0.3403, 0.6726], ["N", "6h", 0.357, 0.2907, 0.25], ["N", "12i", 0.13, 0.8025, 0.5984]], "relaxed_in": "r²SCAN", "starting_structure": "a calculated one from the Materials Project", "slab": {"atoms": 180, "thickness_A": 17.5, "surface_cell": {"a": 12.14, "b": 14.72, "gamma": 90.0}}}, "ground_state": {"method": "r²SCAN", "program": "dft", "energy_above_hull_meV_per_atom": 118, "magnetic_order": "none"}, "notes_on_the_results": {"notes": ["Another cut of this face gives 0.19 J/m²."]}, "run_times": {"this_property": ["The learned potential PET-OMat, first guess at the structure, which DFT may not use (36 atoms): 16 s on 4 vCPUs (AMD EPYC).", "The learned potential PET-OMat, screening and relaxations of candidate slabs, 6 runs: from 11 s (at most 128 atoms) to 21 min (at most 200 atoms, 6 faces) on 16 vCPUs (AMD EPYC), summing to 63 min.", "r²SCAN relaxation in a fixed cell, 10 runs (cell with vacuum): from 36 s (108 atoms, 6 k-points, 4 steps) to 4.5 min (288 atoms, 2 k-points, 8 steps) on 16 vCPUs (AMD EPYC), summing to 23 min.", "r²SCAN single point, 22 runs: from 11 s (72 atoms, 2 k-points, cell with vacuum) to 16 min (108 atoms, 32 k-points, cell with vacuum) on 16 vCPUs, summing to 59 min.", "r²SCAN single point, 3 runs (36 atoms): from 41 s (24 k-points) to 50 s (30 k-points) on 4 vCPUs (Intel Xeon), summing to 2.3 min.", "r²SCAN single point with band energies, 5 runs (cell with vacuum): from 48 s (108 atoms, 6 k-points, bands at 14 k-points) to 11 min (288 atoms, 4 k-points, bands at 9 k-points) on 16 vCPUs, summing to 25 min.", "r²SCAN single point with band energies (36 atoms, 18 k-points, bands at 1 k-point): 23 s on 4 vCPUs (Intel Xeon).", "HSE06 single point, 6 runs: from 22 s (36 atoms, 18 k-points) to 12 min (180 atoms, 1 k-point, cell with vacuum) on 16 vCPUs, summing to 18 min.", "Together these used 50 vCPU-hours.", "These runs were for 7 cuts of its faces together."]}}